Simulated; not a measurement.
{"formula": "Cr3TeI6Cl", "space_group": "P3m1", "property": "one free layer's structure and bands, and the energy to peel it off the crystal", "method": {"name": "r²SCAN+U+rVV10 (U = 1 eV on Cr), with HSE06 for the gap that is marked so", "program": "dft", "known_error": "Layers with moments or a Hubbard U are all but untested against measurement, and in our tests of r²SCAN+rVV10 on others its exfoliation energies lay within the wide scatter of measurements for three crystals and 35% under the one measurement for a fourth, the gaps of 11 monolayers were on average a fifth narrower than tunnelling spectra give on a substrate (which itself narrows them), and the ionisation energies of three dichalcogenides were within 0.15 eV of the usual values on a substrate, so that with the narrow gaps their affinities came out 0.4 to 0.6 eV too large, while wide-gap BN's ionisation energy was 1.5 eV too small. Those tests were all without HSE06."}, "notes": ["The gap is called direct or indirect in the zone of the layer's magnetic cell.", "The layer is polar, so its ionisation energies and affinities are for its lower face and then its upper one, by the heights in its structure.", "The layer's gap and levels depend on the Hubbard U, and on the program: in our tests on three such layers, two programs' gaps differed by 0.03 to 0.5 eV.", "The layer's other figures leave out spin–orbit coupling.", "The free layer keeps the order of spins that it has within the crystal, and no other was tried.", "The crystal's spins or orbitals distort it. The bulk structure given here averages that out, but the layer keeps it, and its strain and contacts are counted from the distorted crystal.", "The shortest contact between the crystal's layers is I–I.", "The layer was relaxed with about 14 Å of vacuum between its images, keeping its symmetry, and wasn't tested for distortions or unstable vibrations. Its cell is converged to about 0.3% by its stress, with any steps made between relaxations in fixed cells.", "The space group and the ground state are the bulk crystal's, as are the sizes of the errors in the later notes, though their warnings about the method hold for the layer too.", "The remaining notes are on the crystal's structure and ground state.", "In our tests on five chlorides and bromides, the gap in r²SCAN with a U was up to 1.5 eV too narrow.", "With spin–orbit coupling a gap in r²SCAN+U+rVV10 is usually too narrow, so it needn't be nearer the real one than the gap without.", "r²SCAN+U+rVV10 can choose the wrong magnetic order, or give one to a crystal that really has none."], "caution": "Some of these results are doubtful; see the notes after them.", "values": {"exfoliation_energy_meV_per_Å2": 15.7, "exfoliation_energy_meV_per_atom": 75, "layer_band_gap_eV": 1.08, "layer_gap_is_direct": false, "layer_least_direct_gap_eV": 1.23, "layer_valence_top_at": "Γ", "layer_conduction_bottom_at": "S", "layer_band_gap_hse06_eV": 1.65, "layer_band_gap_with_spin_orbit_eV": 0.8, "layer_ionisation_energy_eV": [5.94, 6.01], "layer_electron_affinity_eV": [4.87, 4.93], "layer_step_in_vacuum_level_eV": 0.06, "layer_magnetic_order": "antiferromagnetic", "layer_thickness_between_outermost_nuclei_Å": 3.2, "layer_strain_when_freed_percent": {"least": -0.3, "greatest": -0.2}, "layer_spacing_in_the_crystal_Å": 6.48, "shortest_contact_between_layers_Å": 4.01}, "structure": {"free_layer": {"layer_group_in_its_standard_setting": "cm11", "cell": {"a": 7.809, "b": 13.441, "gamma": 90.0}, "columns": ["element", "x", "y", "height_Å", "moment_within_its_sphere_μB"], "atoms": [["Cr", 0.2466, 0.2866, 0.021, -3.18], ["Cr", 0.2534, 0.7865, 0.021, 3.18], ["Cr", 0.7466, 0.7865, 0.021, 3.18], ["Cr", 0.7534, 0.2866, 0.021, -3.18], ["Cr", 0.0, 0.0403, 0.023, 3.18], ["Cr", 0.5, 0.5403, 0.023, -3.18], ["Te", 0.0, 0.8707, -1.45, -0.35], ["Te", 0.5, 0.3707, -1.45, 0.35], ["I", 0.2464, 0.1218, -1.601, 0.0], ["I", 0.2536, 0.6218, -1.601, 0.0], ["I", 0.7464, 0.6218, -1.601, 0.0], ["I", 0.7536, 0.1218, -1.601, 0.0], ["I", 0.0, 0.3693, -1.58, 0.1], ["I", 0.5, 0.8692, -1.58, -0.1], ["I", 0.0, 0.7061, 1.592, -0.1], ["I", 0.5, 0.2061, 1.592, 0.1], ["I", 0.2461, 0.9535, 1.601, -0.1], ["I", 0.2539, 0.4535, 1.601, 0.1], ["I", 0.7461, 0.4535, 1.601, 0.1], ["I", 0.7539, 0.9535, 1.601, -0.1], ["Cl", 0.0, 0.2048, 1.283, 0.0], ["Cl", 0.5, 0.7048, 1.283, 0.0]], "relaxed_in": "r²SCAN+U+rVV10 (U = 1 eV on Cr)"}, "bulk_crystal": {"cell": {"a": 7.804, "c": 6.485}, "sites": [["Cr", "3d", 0.1695, 0.8305, 0], ["Te", "1a", 0, 0, 0.226], ["I", "3d", 0.4975, 0.5025, 0.2493], ["I", "3d", 0.8353, 0.1647, 0.7586], ["Cl", "1b", "1/3", "2/3", 0.8039]], "relaxed_in": "r²SCAN+U+rVV10 (U = 1 eV on Cr)", "starting_structure": "a calculated one, made by putting other elements into a structure from the Materials Project or the Crystallography Open Database and relaxing it with the learned potential PET-OMat"}}, "ground_state": {"method": "r²SCAN+U+rVV10", "program": "dft", "energy_above_hull_meV_per_atom": 27, "magnetic_order": "antiferromagnetic"}, "notes_on_the_results": {"notes": ["Where the edges lie is less sure than the gap, since other valleys may come close.", "In HSE06, by the DFT code, at the same positions and without spin–orbit coupling or a dipole correction, the layer's gap is 1.65 eV. The crystal's gap in HSE06 is 1.63 eV.", "In the DFT code's r²SCAN+U+rVV10, with no dipole correction, the layer's gap is 0.80 eV with spin–orbit coupling and 1.08 eV without. The edges weren't searched for, so the gap with it may be narrower. The run with the coupling was started with the spins along the layer's normal.", "The cell given is the layer's magnetic one, with 2 times the area of its chemical cell.", "The remaining notes are on the crystal's structure and ground state.", "In its magnetic order, a distortion strains the crystal by up to 0.4% and shifts atoms by up to 0.02 Å, which is averaged out in the structure that is given.", "The ground state's band edges weren't searched for again with spin–orbit coupling, so its gap with that may be too wide."]}, "run_times": {"this_property": ["r²SCAN+U+rVV10 single point, 12 runs (22 atoms, spin-polarised): from 15 s (6 k-points, cell with vacuum) to 45 s (30 k-points) on 16 vCPUs, summing to 6.1 min.", "r²SCAN+U+rVV10 relaxation in a fixed cell, 4 runs (22 atoms, 6 k-points, spin-polarised, cell with vacuum, 4 steps): 33 to 43 s each on 16 vCPUs (Intel Xeon), summing to 2.6 min.", "r²SCAN+U+rVV10 single point with band energies, 5 runs (22 atoms, spin-polarised, cell with vacuum): from 2.2 min (4 k-points, bands at 13 k-points) to 6.3 min (6 k-points, bands at 44 k-points) on 16 vCPUs (Intel Xeon), summing to 19 min.", "HSE06 single point with band energies, 2 runs (22 atoms, spin-polarised): 2.5 min (18 k-points, bands at 3 k-points) and 4.5 min (4 k-points, bands at 2 k-points, cell with vacuum) on 32 vCPUs (Intel Xeon).", "r²SCAN+U+rVV10+SOC single point with band energies (22 atoms, 4 k-points, bands at 13 k-points, cell with vacuum): 3.2 min on 16 vCPUs (Intel Xeon).", "Together these used 12 vCPU-hours."]}}